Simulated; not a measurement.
{"formula": "Tl2PbZrS4", "space_group": "C2/c", "property": "phonon spectrum", "method": {"name": "harmonic phonons by finite displacements in r²SCAN+rVV10", "program": "The DFT code for the forces and phonopy 4.13 for the interpolation, with our own scripts for the force constants and sums", "known_error": "In our tests of r²SCAN on insulators without moments, the highest optical frequency at Γ, without any longitudinal shift, was typically 1.3% from the measured one (91 crystals) and the entropy at 298 K 1.2% (62), with nine in ten within about 6 and 4%, but one soft polar mode was 30% too low."}, "notes": ["The force constants are from frozen waves at 6 distinct wavevectors, on a superlattice that is at least 13 Å across.", "The LO–TO splitting is from Born charges and ε∞ found by perturbation theory with r²SCAN.", "The sums over the modes are given whether or not the crystal survives to each temperature, and leave out anharmonicity and thermal expansion.", "An instability between the calculated wavevectors could be missed, as could a weak one to a uniform strain.", "The Debye temperature is that of a Debye spectrum with the same mean frequency, and can lie far from the usual one, which rests on the sound waves.", "The dispersion's lines are in the reciprocal axes of the conventional cell, and run from Γ up to the wave that doubles the primitive cell. A point with * is interpolated, which is least sure for the lowest branches, and can make a real mode imaginary. At ζ = 0 the longitudinal modes have their shift for that direction.", "Wavevectors q are in the reciprocal axes of the conventional cell.", "The vibrations are calculated without spin–orbit coupling, which can shift them with such heavy atoms.", "The remaining notes are on the crystal's structure and ground state.", "Without spin–orbit coupling, the gap in r²SCAN+rVV10 of a compound of Pb, Bi or Po can be far wider than the real one, as it is in PbTe and Bi₂Te₃.", "With spin–orbit coupling a gap in r²SCAN+rVV10 is usually too narrow, so it needn't be nearer the real one than the gap without."], "structure": {"cell": {"a": 15.431, "b": 8.226, "c": 6.776, "beta": 109.09}, "sites": [["Tl", "8f", 0.2492, 0.1257, 0.2324], ["Pb", "4e", 0, 0.8767, 0.25], ["Zr", "4e", 0, 0.3778, 0.25], ["S", "8f", 0.0971, 0.396, 0.0024], ["S", "8f", 0.107, 0.1606, 0.4651]], "relaxed_in": "r²SCAN+rVV10", "starting_structure": "a measured one from the Crystallography Open Database"}, "values": {"has_imaginary_modes": false, "highest_frequency_cm-1": 319, "optical_frequencies_at_gamma_cm-1": [36, 38, 39, 39, 44, 44, 45, 46, 46, 46, 49, 56, 58, 62, 68, 75, 82, 94, 94, 128, 130, 154, 155, 164, 169, 176, 176, 180, 185, 185, 185, 222, 222, 223, 225, 226, 232, 233, 241, 244, 248, 262, 263, 308, 317], "frequencies_at_zone_boundary_cm-1": {"q = (1, 0, 1/2)": [26, 26, 32, 32, 38, 38, 40, 40, 43, 43, 48, 48, 56, 56, 58, 58, 64, 64, 86, 86, 105, 105, 128, 128, 142, 142, 160, 160, 177, 177, 179, 179, 192, 192, 223, 223, 230, 230, 232, 232, 237, 237, 259, 259, 271, 271, 315, 315], "q = (1/2, 1/2, 0)": [27, 32, 33, 36, 38, 38, 39, 41, 44, 45, 47, 49, 50, 51, 59, 59, 68, 77, 84, 88, 95, 102, 127, 130, 142, 143, 152, 172, 178, 181, 189, 193, 196, 197, 205, 213, 225, 229, 232, 234, 241, 250, 251, 267, 269, 285, 309, 316], "q = (1/2, 1/2, 1/2)": [32, 33, 36, 36, 38, 38, 40, 40, 41, 43, 47, 48, 49, 50, 60, 63, 67, 67, 95, 99, 107, 108, 129, 130, 138, 141, 145, 150, 177, 182, 186, 188, 197, 197, 211, 215, 224, 230, 240, 240, 241, 246, 248, 253, 271, 275, 315, 316], "q = (1, 0, 0)": [32, 33, 35, 37, 38, 39, 40, 41, 41, 43, 47, 48, 50, 53, 58, 58, 68, 71, 85, 91, 94, 106, 130, 134, 151, 154, 157, 173, 173, 178, 183, 184, 184, 186, 211, 218, 225, 229, 230, 234, 235, 240, 247, 261, 272, 304, 308, 317], "q = (0, 0, 1/2)": [34, 34, 36, 36, 36, 36, 39, 39, 47, 47, 47, 47, 48, 48, 55, 55, 64, 64, 95, 95, 106, 106, 128, 128, 141, 141, 159, 159, 177, 177, 183, 183, 197, 197, 224, 224, 224, 224, 229, 229, 244, 244, 257, 257, 272, 272, 317, 317]}, "dispersion_cm-1": {"(ζ, 0, 0)": {"ζ = 0": [0, 0, 0, 36, 38, 39, 39, 44, 44, 45, 46, 46, 47, 49, 56, 58, 62, 68, 82, 94, 94, 114, 128, 130, 154, 155, 164, 171, 176, 176, 180, 185, 185, 186, 222, 223, 225, 226, 228, 232, 233, 241, 244, 262, 263, 305, 308, 317], "ζ = 1/2*": [20, 21, 35, 37, 38, 39, 40, 41, 43, 44, 45, 47, 48, 50, 56, 58, 62, 68, 84, 93, 100, 107, 130, 132, 151, 158, 158, 172, 175, 178, 180, 184, 186, 186, 214, 223, 226, 226, 229, 232, 234, 243, 246, 261, 267, 305, 308, 317], "ζ = 1": [32, 33, 35, 37, 38, 39, 40, 41, 41, 43, 47, 48, 50, 53, 58, 58, 68, 71, 85, 91, 94, 106, 130, 134, 151, 154, 157, 173, 173, 178, 183, 184, 184, 186, 211, 218, 225, 229, 230, 234, 235, 240, 247, 261, 272, 304, 308, 317]}, "(0, ζ, 0)": {"ζ = 0": [0, 0, 0, 36, 38, 39, 39, 44, 44, 45, 46, 46, 46, 49, 56, 58, 62, 68, 75, 82, 94, 121, 128, 130, 154, 155, 164, 169, 176, 180, 184, 185, 185, 207, 222, 222, 223, 225, 232, 233, 234, 241, 249, 262, 263, 303, 308, 317], "ζ = 1/2*": [23, 31, 34, 36, 36, 40, 41, 41, 43, 45, 46, 49, 51, 52, 58, 59, 67, 76, 83, 89, 96, 103, 127, 131, 142, 142, 154, 173, 177, 182, 191, 192, 192, 196, 205, 216, 225, 227, 232, 235, 241, 246, 255, 265, 274, 281, 309, 317], "ζ = 1": [32, 33, 35, 37, 38, 39, 40, 41, 41, 43, 47, 48, 50, 53, 58, 58, 68, 71, 85, 91, 94, 106, 130, 134, 151, 154, 157, 173, 173, 178, 183, 184, 184, 186, 211, 218, 225, 229, 230, 234, 235, 240, 247, 261, 272, 304, 308, 317]}, "(0, 0, ζ)": {"ζ = 0": [0, 0, 0, 36, 38, 39, 39, 44, 44, 45, 46, 46, 46, 49, 56, 58, 62, 68, 75, 90, 94, 94, 128, 130, 154, 164, 164, 176, 176, 178, 180, 185, 185, 209, 222, 223, 225, 226, 229, 233, 241, 244, 248, 262, 263, 294, 308, 317], "ζ = 1/4*": [22, 25, 34, 37, 38, 38, 38, 41, 41, 46, 47, 48, 49, 52, 55, 56, 64, 65, 85, 88, 91, 110, 124, 131, 150, 155, 160, 165, 176, 179, 182, 188, 191, 198, 218, 225, 225, 228, 230, 234, 242, 244, 248, 262, 264, 284, 315, 317], "ζ = 1/2": [34, 34, 36, 36, 36, 36, 39, 39, 47, 47, 47, 47, 48, 48, 55, 55, 64, 64, 95, 95, 106, 106, 128, 128, 141, 141, 159, 159, 177, 177, 183, 183, 197, 197, 224, 224, 224, 224, 229, 229, 244, 244, 257, 257, 272, 272, 317, 317]}}, "density_of_states": {"bin_width_cm-1": 20, "percent_of_modes": [0, 13, 18, 5, 6, 3, 4, 6, 6, 8, 4, 10, 6, 4, 1, 4]}, "mean_frequency_cm-1": 140, "mean_frequency_by_element_cm-1": {"Tl": 45, "Pb": 62, "Zr": 147, "S": 205}, "debye_temperature_of_the_mean_frequency_K": 268, "widest_gap_cm-1": 0, "zero_point_energy_meV_per_atom": 26.0, "vibrational_free_energy_meV_per_atom": {"50 K": 24, "100 K": 17, "200 K": -10, "298 K": -48, "600 K": -209, "1000 K": -481}, "vibrational_entropy_J_per_K_mol_atoms": {"50 K": 8.8, "100 K": 18.6, "200 K": 32.6, "298 K": 41.9, "600 K": 58.8, "1000 K": 71.5}, "isochoric_heat_capacity_J_per_K_mol_atoms": {"50 K": 10.9, "100 K": 17.5, "200 K": 22.4, "298 K": 23.7, "600 K": 24.6, "1000 K": 24.8}, "isochoric_specific_heat_at_298_K_J_per_g_K": 0.227, "mean_on_site_force_constant_N_per_m": {"Tl": 29, "Pb": 60, "Zr": 144, "S": 86}, "rms_displacement_along_one_axis_at_298_K_Å": {"Tl": 0.152, "Pb": 0.124, "Zr": 0.098, "S": 0.109}, "rms_displacement_along_one_axis_at_0_K_Å": {"Tl": 0.045, "Pb": 0.04, "Zr": 0.041, "S": 0.055}, "rms_displacement_by_axis_at_298_K_Å": {"Tl": {"a": 0.156, "b": 0.151, "c": 0.151}, "Pb": {"a": 0.136, "b": 0.117, "c": 0.119}, "Zr": {"a": 0.107, "b": 0.091, "c": 0.096}, "S": {"a": 0.111, "b": 0.104, "c": 0.11}}}, "ground_state": {"method": "r²SCAN+rVV10", "program": "dft", "energy_above_hull_meV_per_atom": 0, "magnetic_order": "none"}, "notes_on_the_results": {"notes": ["The optical frequencies at Γ are without the shift of the longitudinal modes, which takes none above the highest.", "The zone's boundary is listed only where a wave doubles the cell. The softest mode there has 59% of its kinetic energy on Tl, 26% on Pb and 10% on S.", "The spectrum has no gap wider than 6 cm⁻¹."]}, "run_times": {"this_property": ["r²SCAN+rVV10 single point, 113 runs: from 11 s (16 atoms, 64 k-points) to 41 s (32 atoms, 32 k-points) on 16 vCPUs (AMD EPYC), summing to 49 min.", "r²SCAN DFPT permittivity and Born charges with their ground state (16 atoms, 48 k-points, further k-points of its own for the field's response): 53 s on 16 vCPUs (AMD EPYC).", "phonopy, phonon spectrum and thermal properties from given force constants (16 atoms): 5 s on 4 vCPUs (AMD EPYC).", "phonopy, phonon density of states from given force constants (16 atoms): 3 s on 4 vCPUs (AMD EPYC).", "phonopy, phonon dispersion from given force constants (16 atoms): 2 s on 4 vCPUs (AMD EPYC).", "Together these used 13 vCPU-hours."]}}